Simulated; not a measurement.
{"formula": "Cu2Al2SeS3", "space_group": "C2", "property": "refractive index and optical absorption", "method": {"name": "r²SCAN by independent particles, moved to HSE06's gap, without excitons, local fields, phonons or spin–orbit coupling", "program": "dft", "known_error": "In our tests on 54 crystals with direct gaps over 1.2 eV, it missed the refractive index measured below the gap by 3% on average, while Abbe numbers were about a quarter too high, and absorption near the edge was often only half the measured."}, "notes": ["The onsets share the error of HSE06's gap. In our tests on 80 compounds of Cu or Ag, HSE06 missed the measured gap by 0.35 eV on average, and was usually too narrow.", "The remaining notes are on the crystal's structure and ground state.", "r²SCAN puts Cu's and Ag's filled d levels too high, so such a compound's gap is typically 0.6 to 1.1 eV too narrow, and can close."], "values": {"refractive_index_at_long_wavelengths": 2.41, "electronic_permittivity": 5.81, "refractive_index_at_589_nm": 2.53, "refractive_index_at_589_nm_by_polarisation": {"along a": 2.52, "along b": 2.54, "perpendicular to the ab plane": 2.54}, "birefringence_at_long_wavelengths": 0.025, "birefringence_at_589_nm": 0.027, "abbe_number": 15, "onset_of_direct_absorption_at_1_per_μm_eV": 3.08, "onset_above_band_gap_eV": 0.22, "onset_of_direct_absorption_at_10_per_μm_eV": 4.04, "direct_absorption_at_589_nm_per_μm": 0, "efficiency_of_an_ideal_solar_cell_0.5_μm_thick_by_direct_absorption_percent": 4.2}, "structure": {"cell": {"a": 11.871, "b": 5.365, "c": 5.37, "beta": 116.58}, "sites": [["Cu", "4c", 0.1321, 0, 0.8675], ["Al", "4c", 0.1274, 0.5206, 0.3838], ["Se", "2a", 0, 0.2625, 0], ["S", "2b", 0, 0.7577, 0.5], ["S", "4c", 0.2501, 0.2653, 0.7412]], "relaxed_in": "r²SCAN", "starting_structure": "a calculated one from the Open Quantum Materials Database"}, "ground_state": {"method": "r²SCAN", "program": "dft", "energy_above_hull_meV_per_atom": 5, "magnetic_order": "none"}, "notes_on_the_results": {"notes": ["Every transition is moved up by 0.83 eV, which makes the least direct gap 2.85 eV, as in HSE06. That is also its band gap.", "The transition across r²SCAN's least direct gap, at Γ, is allowed: its Kane energy 2|p|²/m is 1.1 eV, as a mean over polarisations.", "Some polarisation reaches 1 per μm at 2.90 eV, and at 3.13 eV all of them do, a spread of 0.23 eV.", "Up to 10 eV, the mean ε₂, smoothed, has peaks of 7.8 at 5.4 eV and 11 at 8.1 eV.", "Sunlight (AM1.5G) offers 2.7 mA/cm² above the band gap of 2.85 eV, of which a film 500 nm thick on a mirror, with no reflection at its front, absorbs 1.8. With only the radiative loss of a perfect absorber with that gap, a film's efficiency would be 4.2%."]}, "run_times": {"this_property": ["HSE06 single point with band energies (8 atoms, 60 k-points, bands at 2 k-points): 42 s on 16 vCPUs (AMD EPYC).", "r²SCAN single point with independent-particle optics, 2 runs (8 atoms, 128 k-points): 11 s (1 k-point for the optics, 14 empty bands) and 4.8 min (31 empty bands) on 4 vCPUs (AMD EPYC).", "Together these used 31 vCPU-minutes."]}}